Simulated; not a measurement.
{"series": "decomposition of an adsorbed fragment, as the top layers change (reaction: SiCl₂* → SiCl* + Cl*; crystal: Si; face: (001)-2×1; cover of the other sites: none; site: the two atoms of one dimer, bridged)", "what_changes": "the top layers", "about": "These values are gathered from the members' own records, and the series may have further members that aren't given here. A pair of members is compared in the methods that have both. The methods disagree on it if two put it in opposite orders, each by more than any stated margin, and it's otherwise too close to tell if one is within that margin. Signs are counted likewise. A percentage is null where the mean size is within the margin. Agreement between methods doesn't show that they're right.", "quantities": [{"quantity": "the barrier from the lowest earlier minimum on the surface to the saddle, in eV", "methods_and_checks": ["Plane-wave PAW DFT on slabs in the DFT code, with no zero-point terms. A learned potential proposed the structures, r²SCAN+rVV10 converged them, and any other method is a single point on those. This sort of step missed our check against measurements. Against a barrier that we estimated from the measured lifetime of SiH₃ on Si(001) and an assumed prefactor, with zero-point terms added and the lowest of our mechanisms, r²SCAN+rVV10 was 0.34 eV too low (36% of its size). On the same structures the error was 0.34 eV (37%) in HSE06-D3(BJ), 0.53 eV (56%) in rev-vdW-DF2, 0.40 eV (43%) in RPBE. RPBE has no dispersion term, so can put a state that dispersion binds, as it does a large adsorbed molecule, far too high. The methods' agreement is therefore also counted without it."], "members": [{"member": "the crystal's own, bridging the two atoms of one dimer (Si and Si)", "note": "Its own record lists a doubt.", "r²SCAN+rVV10": 0.67, "HSE06-D3(BJ)": 0.74, "rev-vdW-DF2": 0.53, "RPBE": 0.62}, {"member": "with its top layer of Ge, bridging the two atoms of one dimer (Ge and Ge)", "r²SCAN+rVV10": 0.9, "HSE06-D3(BJ)": 0.93, "rev-vdW-DF2": 0.7, "RPBE": 0.78}], "agreement": {"margin": 0.03, "all methods but RPBE": {"on_each_member's_sign": {"agree": 2, "disagree": 0}, "on_each_pair's_order": {"agree": 1, "disagree": 0}}, "all methods": {"on_each_member's_sign": {"agree": 2, "disagree": 0}, "on_each_pair's_order": {"agree": 1, "disagree": 0}}, "HSE06-D3(BJ) against r²SCAN+rVV10": {"on_each_member's_sign": {"agree": 2, "disagree": 0}, "on_each_pair's_order": {"agree": 1, "disagree": 0}, "mean_difference": 0.05, "mean_absolute_difference_as_percent_of_the_mean_size": 6.4, "mean_absolute_difference_in_changes_between_members_as_percent_of_their_mean_size": 17.4}, "rev-vdW-DF2 against r²SCAN+rVV10": {"on_each_member's_sign": {"agree": 2, "disagree": 0}, "on_each_pair's_order": {"agree": 1, "disagree": 0}, "mean_difference": -0.17, "mean_absolute_difference_as_percent_of_the_mean_size": 21.7, "mean_absolute_difference_in_changes_between_members_as_percent_of_their_mean_size": 26.1}, "RPBE against r²SCAN+rVV10": {"on_each_member's_sign": {"agree": 2, "disagree": 0}, "on_each_pair's_order": {"agree": 1, "disagree": 0}, "mean_difference": -0.085, "mean_absolute_difference_as_percent_of_the_mean_size": 10.8, "mean_absolute_difference_in_changes_between_members_as_percent_of_their_mean_size": 30.4}}}, {"quantity": "the largest rise on the whole way from the reactants to the products, any desorption included, in eV", "methods_and_checks": ["Plane-wave PAW DFT on slabs in the DFT code, with no zero-point terms. A learned potential proposed the structures, r²SCAN+rVV10 converged them, and any other method is a single point on those. This sort of step missed our check against measurements. Against a barrier that we estimated from the measured lifetime of SiH₃ on Si(001) and an assumed prefactor, with zero-point terms added and the lowest of our mechanisms, r²SCAN+rVV10 was 0.34 eV too low (36% of its size). On the same structures the error was 0.34 eV (37%) in HSE06-D3(BJ), 0.53 eV (56%) in rev-vdW-DF2, 0.40 eV (43%) in RPBE. RPBE has no dispersion term, so can put a state that dispersion binds, as it does a large adsorbed molecule, far too high. The methods' agreement is therefore also counted without it."], "members": [{"member": "the crystal's own, bridging the two atoms of one dimer (Si and Si)", "note": "Its own record lists a doubt.", "r²SCAN+rVV10": 0.67, "HSE06-D3(BJ)": 0.74, "rev-vdW-DF2": 0.53, "RPBE": 0.62}, {"member": "with its top layer of Ge, bridging the two atoms of one dimer (Ge and Ge)", "r²SCAN+rVV10": 0.9, "HSE06-D3(BJ)": 0.93, "rev-vdW-DF2": 0.7, "RPBE": 0.78}], "agreement": {"margin": 0.03, "all methods but RPBE": {"on_each_member's_sign": {"agree": 2, "disagree": 0}, "on_each_pair's_order": {"agree": 1, "disagree": 0}}, "all methods": {"on_each_member's_sign": {"agree": 2, "disagree": 0}, "on_each_pair's_order": {"agree": 1, "disagree": 0}}, "HSE06-D3(BJ) against r²SCAN+rVV10": {"on_each_member's_sign": {"agree": 2, "disagree": 0}, "on_each_pair's_order": {"agree": 1, "disagree": 0}, "mean_difference": 0.05, "mean_absolute_difference_as_percent_of_the_mean_size": 6.4, "mean_absolute_difference_in_changes_between_members_as_percent_of_their_mean_size": 17.4}, "rev-vdW-DF2 against r²SCAN+rVV10": {"on_each_member's_sign": {"agree": 2, "disagree": 0}, "on_each_pair's_order": {"agree": 1, "disagree": 0}, "mean_difference": -0.17, "mean_absolute_difference_as_percent_of_the_mean_size": 21.7, "mean_absolute_difference_in_changes_between_members_as_percent_of_their_mean_size": 26.1}, "RPBE against r²SCAN+rVV10": {"on_each_member's_sign": {"agree": 2, "disagree": 0}, "on_each_pair's_order": {"agree": 1, "disagree": 0}, "mean_difference": -0.085, "mean_absolute_difference_as_percent_of_the_mean_size": 10.8, "mean_absolute_difference_in_changes_between_members_as_percent_of_their_mean_size": 30.4}}}, {"quantity": "the reaction energy, in eV", "methods_and_checks": ["Plane-wave PAW DFT on slabs in the DFT code, with no zero-point terms. A learned potential proposed the structures, r²SCAN+rVV10 converged them, and any other method is a single point on those. This sort of step missed our check against measurements. Against a barrier that we estimated from the measured lifetime of SiH₃ on Si(001) and an assumed prefactor, with zero-point terms added and the lowest of our mechanisms, r²SCAN+rVV10 was 0.34 eV too low (36% of its size). On the same structures the error was 0.34 eV (37%) in HSE06-D3(BJ), 0.53 eV (56%) in rev-vdW-DF2, 0.40 eV (43%) in RPBE. RPBE has no dispersion term, so can put a state that dispersion binds, as it does a large adsorbed molecule, far too high. The methods' agreement is therefore also counted without it."], "members": [{"member": "the crystal's own, bridging the two atoms of one dimer (Si and Si)", "note": "Its own record lists a doubt.", "r²SCAN+rVV10": -0.04, "HSE06-D3(BJ)": 0.01, "rev-vdW-DF2": -0.02, "RPBE": 0.08}, {"member": "with its top layer of Ge, bridging the two atoms of one dimer (Ge and Ge)", "r²SCAN+rVV10": 0.44, "HSE06-D3(BJ)": 0.45, "rev-vdW-DF2": 0.28, "RPBE": 0.41}], "agreement": {"margin": 0.03, "all methods but RPBE": {"on_each_member's_sign": {"agree": 1, "disagree": 0, "too_close_to_tell": 1}, "on_each_pair's_order": {"agree": 1, "disagree": 0}}, "all methods": {"on_each_member's_sign": {"agree": 1, "disagree": 1}, "on_each_pair's_order": {"agree": 1, "disagree": 0}}, "HSE06-D3(BJ) against r²SCAN+rVV10": {"on_each_member's_sign": {"agree": 1, "disagree": 0, "too_close_to_tell": 1}, "on_each_pair's_order": {"agree": 1, "disagree": 0}, "mean_difference": 0.03, "mean_absolute_difference_as_percent_of_the_mean_size": 12.5, "mean_absolute_difference_in_changes_between_members_as_percent_of_their_mean_size": 8.3}, "rev-vdW-DF2 against r²SCAN+rVV10": {"on_each_member's_sign": {"agree": 1, "disagree": 0, "too_close_to_tell": 1}, "on_each_pair's_order": {"agree": 1, "disagree": 0}, "mean_difference": -0.07, "mean_absolute_difference_as_percent_of_the_mean_size": 37.5, "mean_absolute_difference_in_changes_between_members_as_percent_of_their_mean_size": 37.5}, "RPBE against r²SCAN+rVV10": {"on_each_member's_sign": {"agree": 1, "disagree": 1}, "on_each_pair's_order": {"agree": 1, "disagree": 0}, "mean_difference": 0.045, "mean_absolute_difference_as_percent_of_the_mean_size": 31.3, "mean_absolute_difference_in_changes_between_members_as_percent_of_their_mean_size": 31.3}}}]}